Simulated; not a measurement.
{"formula": "EuSi2", "space_group": "I4_1/amd", "property": "plasma frequency and Fermi velocity", "method": {"name": "r²SCAN", "program": "The DFT code and BoltzTraP2 26.3.1", "known_error": "In our tests on 28 metals, its plasma frequencies missed the measured ones by 13% in the median and were mostly too high, most of all in the magnets Fe and FeSn, at 1.7 and 2.6 times the measured."}, "notes": ["BoltzTraP2 interpolated the bands from 1690 irreducible k-points. The sums over the Fermi surface are at 300 K, without spin–orbit coupling, averaged over magnetic domains. The plasma frequency is Drude's, unscreened. All electrons are taken to have one mean free path λ, which isn't calculated. Correlations that make electrons heavier are left out.", "These are the figures of the magnetic order that is given, and can change much with that order.", "The remaining notes are on the crystal's structure and ground state.", "r²SCAN puts Eu's filled 4f levels too high, which narrows the gap of a compound of divalent Eu or closes it, and its volume can be 5% too small. It also binds trivalent Eu too weakly, by about 0.6 eV for each Eu atom beyond its usual error, in our test against measurement.", "r²SCAN can choose the wrong magnetic order in a metal."], "caution": "The crystal's structure or ground state is in some doubt; see the notes after the results.", "structure": {"origin_choice": 2, "cell": {"a": 4.274, "c": 13.635}, "sites": [["Eu", "4a", 0, 0.75, 0.125], ["Si", "8e", 0, 0.25, 0.2906]], "relaxed_in": "r²SCAN", "starting_structure": "a measured one from the Crystallography Open Database"}, "values": {"plasma_frequency_eV": 2.65, "rms_fermi_velocity_1e5_m_per_s": 3.98, "resistivity_times_mean_free_path_1e-16_ohm_m2": 29.7, "lowest_plasma_frequency_eV": 2.36, "highest_plasma_frequency_eV": 2.78, "resistivity_times_mean_free_path_along_best_axis_1e-16_ohm_m2": 27.4, "resistivity_times_mean_free_path_along_worst_axis_1e-16_ohm_m2": 35.7}, "ground_state": {"method": "r²SCAN", "program": "dft", "energy_above_hull_meV_per_atom": 0, "magnetic_order": "antiferromagnetic"}, "notes_on_the_results": {"notes": ["The plasma frequency is 2.78 eV in the ab plane and 2.36 along c, with a root mean square of 2.65. On their own k-mesh, these sums have 0.35 states per eV and atom at the Fermi level.", "The resistivity times λ is 27.4 × 10⁻¹⁶ Ω m² in the ab plane and 35.7 along c, with a harmonic mean of 29.7.", "The remaining notes are on the crystal's structure and ground state.", "Learned potentials relaxed some other structures of this formula and put them higher, and DFT didn't calculate them, so one may still be lower."]}, "run_times": {"this_property": ["r²SCAN single point with band energies, 9 runs (12 atoms, 400 k-points, spin-polarised): from 24 s (bands at 86 k-points) to 58 s (bands at 564 k-points) on 16 vCPUs (AMD EPYC), summing to 7.0 min.", "BoltzTraP2, band interpolation and Boltzmann transport, 4 runs (12 atoms): from 13 s (28 bands, 86 irreducible k-points) to 26 s (30 bands, 1,690 irreducible k-points) on 4 vCPUs (AMD EPYC), summing to 70 s.", "Together these used 1.9 vCPU-hours."]}}